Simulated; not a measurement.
{"formula": "CuBr", "space_group": "F-43m", "property": "the elastic constants, and the bulk, shear and Young's moduli, in HSE06", "method": {"name": "small strains in HSE06, starting from the crystal as relaxed in HSE06", "program": "dft", "run_in": "HSE06", "as_run": ["The DFT code strained the relaxed crystal in HSE06. Its stresses are corrected for a coarse k-mesh by runs of r²SCAN."], "in_general": "The crystal is relaxed in HSE06, with D3 dispersion if its ground state is in HSE06+D3 or has layers, chains or molecules, and strained slightly along each independent direction, in its magnetic order. Each cell's atoms are relaxed on a coarse k-mesh, and r²SCAN's change of stress on a fine one corrects for that, except in magnetic, correlated or nearly gapless insulators. The moduli are Hill's means at 0 K. The DFT code relaxes the crystal and each strained cell's atoms, and gives the stresses. Our own scripts combine them and fit the constants."}, "notes": ["The DFT code strained the relaxed crystal in HSE06. Its stresses are corrected for a coarse k-mesh by runs of r²SCAN."], "values": {"bulk_modulus_in_HSE06_in_GPa": 41, "shear_modulus_in_HSE06_in_GPa": 12, "Young's_modulus_in_HSE06_in_GPa": 32}, "structure": {"cell": {"a": 5.731}, "sites": [["Cu", "4a", 0, 0, 0], ["Br", "4c", 0.25, 0.25, 0.25]], "relaxed_in": "HSE06", "starting_structure": "a measured one from the Crystallography Open Database"}, "notes_on_the_results": {"notes": ["Elastic constants in GPa (atoms relaxed under strains of about 1%): C₁₁ = 50.2, C₁₂ = 36.9, C₄₄ = 17.2.", "A polycrystal, by Hill's mean: bulk modulus 41.3 GPa, shear modulus 11.7 GPa, Young's modulus 32.1 GPa, Poisson's ratio 0.37.", "Held at the hybrid's lattice and not its own, and with its atoms relaxed, r²SCAN gives a bulk modulus of 40.2 GPa and a shear modulus of 12.5 GPa."]}, "run_times": {"this_calculation": ["r²SCAN relaxation in a fixed cell for the elastic constants, 3 runs (2 atoms, 10×10×10 k-mesh): from 3 s (1 step) to 67 s (3 steps) on 4 vCPUs (Intel Xeon), summing to 87 s.", "HSE06 relaxation in a fixed cell for the elastic constants, 2 runs (2 atoms, 6×6×6 k-mesh, 1 step): 8 to 51 s each on 16 vCPUs (Intel Xeon).", "r²SCAN single point for the elastic constants, 4 runs (2 atoms): from 3 s (6×6×6 k-mesh) to 7 s (10×10×10 k-mesh) on 4 vCPUs (Intel Xeon), summing to 20 s.", "Together these used 23 vCPU-minutes."]}}